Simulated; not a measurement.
{"step": "hfac* + CH3CH2OH* → Hhfac* + CH3CH2O*", "abbreviations": {"Hhfac": "hexafluoroacetylacetone (enol), C5H2O2F6", "hfac": "hexafluoroacetylacetonate, C5HO2F6"}, "face": "Cu(111)", "about": "Part of a network of reactions for the thermal atomic layer deposition of Cu on itself. The slab was cut from the crystal at rev-vdW-DF2's lattice (a = 3.608 Å), and is 6.2 Å thick, with its lowest 50% of atoms held. In rev-vdW-DF2's tests of this slab with Cl, CO and an adatom, a finer k-mesh than the energies' moved an energy of adsorption by up to 0.02 eV (1.4%), a wider cell (where the site was the same) by 0.03 eV (2.2%), and more held layers by 0.04 eV (3.0%), where the percentages are of those energies' mean size.", "method": "Plane-wave PAW DFT in our DFT code. rev-vdW-DF2 made the structures and vibrations, from starts that learned potentials proposed, and r²SCAN+rVV10, optB88-vdW and RPBE are single points on those structures. optB88-vdW is close kin to rev-vdW-DF2, so their agreement shows little, and RPBE has no dispersion, so it binds large fragments too weakly. A star marks what is adsorbed. Each fragment is alone in its cell on a clean face, where a film that grows is crowded and rough. Energies are electronic, with no zero-point energy unless they say so. The slab is Cu100, with its lowest 50 atoms held, in a cell of 1.41 nm² by 25 Å, with a dipole correction. Its k-mesh is 2×2 shifted for structures and 3×3 shifted for energies, which are extrapolated from a Gaussian smearing of 0.2 eV. Each energy had a search for lower electronic states. rev-vdW-DF2's also tested for a magnet, and the other methods have spin only where it found one. Wavenumbers are with the slab held still, so by the reduced mass the stretch of a bond to one of its atoms is too low, by up to about half where that atom is much the lighter. Reactants and products are each at their lowest found, and apart, from runs that aren't among those timed here. Atoms count as bonded within 1.22 times the sum of their covalent radii plus 0.1 Å, and hollows of different stacking aren't told apart.", "search": "The learned potential PET-MAD began 18 scans and 40 guesses with the bonds half made, and refined the lowest, which it also tried at 24 other places. Another learned potential climbed from 32 copies of the lowest tops. DFT tried 4 of the lowest paths, and a lower one may exist. Moves between sites and conformers are taken to be faster than the step. One calculator jumped between all these structures, which is the likely cause of any warning on its trajectory's energy.", "known_errors": ["Against 15 barriers of small molecules on Ru, Rh, Ir and NiAl, derived from measurements (three are those of functionals that match molecular beams, one of them RPBE), the mean absolute error was 0.41 eV (46% of the mean size) in rev-vdW-DF2, 0.50 (55%) in r²SCAN+rVV10, 0.35 (39%) in optB88-vdW and 0.16 (18%) in RPBE. On average rev-vdW-DF2 put the 7 from the gas 0.56 eV (77%) too low, the 5 splittings on the surface 0.29 eV (31%) too low and the 3 recombinations 0.28 eV (22%) too high. In rev-vdW-DF2, 29 differences between them of over 0.2 eV (0.87 on average) were 58% off, and 86% had the right sign. So rev-vdW-DF2 missed our pass mark (0.2 eV and 25%, with differences under 50% off and 85% right in sign). RPBE met it. Trends between faces are barely tested. No measured case had a halogen, a precursor or a large ligand, or was on Mo or a silicide.", "A random 162 steps were searched again on PET-MAD alone, about three times as hard and from another seed. In rev-vdW-DF2 its top was over 0.1 eV lower (about 14% of a typical barrier) in 24, and that much higher in 11. Only 10 of the lower ones were converged saddles that lead to the products, and those were at most 0.5 eV lower.", "As a test of the program alone, VASP made r²SCAN+rVV10 single points on the same structures for 1099 steps of smaller fragments without spin. Its barriers differed from our DFT code's by a mean 0.004 eV (0.6% of their mean size), and by at most 0.03."], "outcome": "The top is a saddle that was converged on DFT's forces, with a negative curvature along its mode. DFT relaxations from its two sides gave the structures before and after it. Those could stop at 0.05 eV/Å, so either may be a shelf and no true minimum.", "top_above_the_reactants_eV": {"rev-vdW-DF2": 0.33, "r²SCAN+rVV10": 0.26, "optB88-vdW": 0.37, "RPBE": 1.06, "range": "0.80 eV, 158% of their mean size (0.11 eV without RPBE)"}, "reaction_energy_eV": {"rev-vdW-DF2": 0.01, "r²SCAN+rVV10": 0.19, "optB88-vdW": 0.02, "RPBE": -0.18, "range": "0.37 eV, of values near zero (0.18 eV without RPBE)", "signs": "differ, but only by RPBE's"}, "rates": {"about": "By transition-state theory, at kT/h over the highest in free energy of the top and the two sides, with no tunnelling, diffusion or count of equivalent paths. Where two fragments meet, a constant is per site, and is to be multiplied by both coverages. The adsorbate's atoms vibrate harmonically on a rigid slab, with imaginary modes and those under 50 cm⁻¹ raised to that, which understates the entropy of what is loosely bound.", "°C": [200, 300, 400], "forward": {"rev-vdW-DF2_zero_point_change_to_the_top_eV": -0.13, "rev-vdW-DF2_prefactor_over_the_top_at_300_°C_per_s": "1.4e+11", "log10_rate_constant_per_s": {"rev-vdW-DF2": [9.0, 9.3, 9.6], "r²SCAN+rVV10": [9.8, 10.0, 10.1], "optB88-vdW": [8.6, 9.0, 9.3], "RPBE": [1.2, 2.9, 4.1], "range": [8.6, 7.1, 6.0], "range_without_RPBE": [1.2, 1.0, 0.8]}}, "backward": {"rev-vdW-DF2_zero_point_change_to_the_top_eV": -0.16, "rev-vdW-DF2_prefactor_over_the_top_at_300_°C_per_s": "8.6e+11", "log10_rate_constant_per_s": {"rev-vdW-DF2": [10.2, 10.5, 10.8], "r²SCAN+rVV10": [12.8, 12.7, 12.6], "optB88-vdW": [9.9, 10.3, 10.6], "RPBE": [0.3, 2.4, 3.9], "range": [12.5, 10.3, 8.7], "range_without_RPBE": [2.9, 2.4, 2.0]}}}, "in_rev-vdW-DF2": {"apart": {"hfac*": "O to 2 Cu (×2)", "CH3CH2OH*": "no bond to the slab", "CH3CH2O*": "O to 3 Cu", "Hhfac*": "no bond to the slab"}, "along_the_path": {"before": {"eV_against_the_top_on_the_structures_mesh": -0.68, "parting_O22–H23_Å": 0.99, "forming_O1–H23_Å": 1.76, "bonded": "O to 1 Cu (×3)"}, "top": {"eV_against_the_top_on_the_structures_mesh": 0.0, "parting_O22–H23_Å": 1.36, "forming_O1–H23_Å": 1.12, "bonded": "C to 1 Cu; O to 2 Cu (×2)"}, "after": {"eV_against_the_top_on_the_structures_mesh": -0.05, "parting_O22–H23_Å": 2.06, "forming_O1–H23_Å": 1.0, "bonded": "C to 1 Cu; O to 2 Cu (×2)"}}, "at_the_top": {"bonds_to_the_slab_Å": {"C5–Cu(s)": [2.09], "O6–Cu(s)": [2.09, 2.12], "O22–Cu(s)": [2.05, 2.14]}, "own_bonds_Å": {"O1–C2": 1.3, "C2–C3": 1.39, "C3–C5": 1.47, "C5–O6": 1.34, "C5–C7": 1.53, "C7–F8": 1.36, "C7–F9": 1.36, "C7–F10": 1.35, "C2–C11": 1.53, "C11–F12": 1.35, "C11–F13": 1.36, "C11–F14": 1.35, "C15–C19": 1.51, "C19–O22": 1.45}, "bader_charge_e": -1.21, "bader_charges_e": {"O1": -1.15, "C2": 0.7, "C3": -0.09, "C5": 0.54, "O6": -1.05, "C7": 1.73, "F8": -0.65, "F9": -0.61, "F10": -0.64, "C11": 1.75, "F12": -0.64, "F13": -0.61, "F14": -0.64, "C15": 0.03, "C19": 0.46, "O22": -1.08}, "work_function_eV": {"clean": 5.04, "with_it": 5.07}, "d_band_centre_of_the_bonded_atoms_when_clean_eV": -2.45, "largest_move_of_a_slab_atom_Å": 0.14, "wavenumbers_cm-1": "538i 28 37 40 44 48 55 61 64 80 95 110 128 148 173 212 215 223 253 261 293 307 330 357 391 432 466 474 497 542 554 590 629 652 710 747 778 788 830 855 893 988 997 1040 1067 1071 1075 1095 1110 1121 1153 1219 1230 1249 1272 1330 1358 1398 1425 1427 1446 1488 1631 2840 2928 2936 2997 3016 3098", "structure_Å": "O1 0.00 0.00 2.67; C2 -1.10 -0.69 2.72; C3 -1.39 -2.00 2.35; H4 -2.37 -2.38 2.66; C5 -0.39 -3.01 1.98; O6 0.82 -2.58 1.60; C7 -0.35 -4.18 2.98; F8 0.53 -5.15 2.62; F9 0.06 -3.73 4.19; F10 -1.57 -4.75 3.15; C11 -2.20 0.10 3.44; F12 -3.43 -0.46 3.33; F13 -1.91 0.17 4.77; F14 -2.29 1.37 2.99; C15 3.52 -1.03 3.59; H16 4.16 -0.73 4.43; H17 4.09 -1.72 2.95; H18 2.65 -1.56 3.99; C19 3.09 0.19 2.79; H20 3.97 0.72 2.37; H21 2.54 0.91 3.42; O22 2.23 -0.21 1.70; H23 0.97 -0.32 2.22; Cu(s) -0.84 -3.62 0.03; Cu(s) 1.83 -3.58 0.06; Cu(s) 0.54 -1.34 -0.10; Cu(s) 1.83 0.94 0.06; Cu(s) 3.13 -1.29 0.08"}}, "notes": ["Whatever has over nine atoms other than H is in a wider cell than the rest. Each energy is taken against its own cell's clean slab."], "notes_on_the_results": {"doubts": ["The minimum just before the top, with the reactants side by side, lies 0.34 eV below them apart, so the barrier from there is that much higher."]}, "run_times": ["a search for a fragment's poses with the learned potential PET-MAD (114 atoms): 952 s on 16 vCPUs (AMD EPYC).", "a search for a step's saddles with the learned potential PET-MAD (123 atoms): 3,005 s on 16 vCPUs (Intel Xeon).", "rev-vdW-DF2 search for a saddle and its ends in our DFT code, with the learned potential PET-MAD choosing the steps, 2 runs (123 atoms): 2,448 to 2,709 s each on 16 vCPUs (AMD EPYC, Intel Xeon).", "rev-vdW-DF2 relaxation of a slab in our DFT code (100 atoms): 52 s on 16 vCPUs (AMD EPYC).", "rev-vdW-DF2 single point on a slab in our DFT code, with a search for lower electronic states, 3 runs (100 to 123 atoms): 39 to 1,033 s each on 16 vCPUs (AMD EPYC, Intel Xeon).", "r²SCAN+rVV10 single point on a slab in our DFT code, with a search for lower electronic states, 2 runs (100 to 123 atoms): 264 to 1,097 s each on 16 vCPUs (AMD EPYC, Intel Xeon).", "optB88-vdW single point on a slab in our DFT code, with a search for lower electronic states, 2 runs (100 to 123 atoms): 177 to 194 s each on 16 vCPUs (Intel Xeon).", "RPBE single point on a slab in our DFT code, with a search for lower electronic states, 2 runs (100 to 123 atoms): 103 to 118 s each on 16 vCPUs (AMD EPYC, Intel Xeon).", "searches for saddles and their ends with a learned potential, and not DFT (123 atoms): 31 s on one shared H100.", "rev-vdW-DF2 force constants of an adsorbate by finite differences in our DFT code, 4 runs (123 atoms): 1,756 to 4,177 s each on 16 vCPUs (Intel Xeon)."]}